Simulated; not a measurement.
{"material": "Ir on AlSb(001)", "family": "semiconductors under one contact", "design": {"semiconductor": "AlSb", "face": "(001)", "contact": "Ir"}, "name": "Ir on AlSb(001)", "semiconductor": "AlSb", "semiconductor_face": "(001)", "contact": "Ir", "contact_structure": "fcc", "contact_space_group": "Fm-3m", "spin": "none, so any magnetic order is left out", "terminating_element": null, "segregated_element": null, "method": "Periodic cells of alternating semiconductor and contact, each with two interfaces and its own orientation of the contact, which takes the strain. The learned potential PET-MAD chose each cell's endings and arrangement. Our DFT code then relaxed all but the semiconductor's middle in r²SCAN (PAW, 480 eV). A barrier joins r²SCAN's Fermi level to the bulk's HSE06 band edges through the electrostatic potential in that middle, with spin–orbit coupling in the valence edge. It and the interface energy are means of the cell's two interfaces. The interface energy is against the bulk semiconductor and the strained contact, whose strain energy is the learned potential's, at the chemical potentials given, which are in the middle of any range that is left free, and against the pure element for any added atoms. That with no reservoir has each cell at the potentials that favour it least, of those that the two crystals allow. A relaxation has settled once its forces are under 0.12 eV/Å and the next step promises under 0.03 eV, or once they are under 0.35 eV/Å and two steps have gained under 0.03 eV.", "check_against_measurements": {"summary": "The calculated electron barriers were compared with 84 published values, for cleanly laid metals and a few silicides on 16 semiconductors, and their difference between two semiconductors under one contact was 0.42 eV off (root mean square), or 0.38 eV without two partly finished cases. Diamond, SiC, GaN and ZnO were then set aside, as their barriers had been 0.6 to 1.2 eV off in separate checks of changing the contact, and on the other eleven it was 0.30 eV off, against 0.58 eV for predicting none, with barriers that were 0.16 eV too low on average, and nearly 0.4 eV on ZnS, ZnTe and CdTe. The difference between two contacts on one III–V crystal was worse than predicting none, and so was that between two nitrides or other such compounds on Si or Ge. On Ge, counting a later comparison, six of the seven contacts that were calculated under 0.35 eV measure 0.49 to 0.60. The ordered alloys, InAs, GaSb, AlSb, AlP, BP, BAs, BeTe, CdSe, the polar faces of CdS, compound contacts on any of these but Si and Ge, hole barriers, interface energies and the effect of changing the face are unchecked.", "properties": {"electron barrier": {"bar": "missed, with an error in a change of 0.42 eV, against a bar of 0.40 and 1.50 for predicting no change, once two partly finished cases are counted", "least_change_taken_as_resolved": "0.45 eV"}}, "failed": {"a barrier's change between two contacts on one III–V crystal": "an error in a change of 0.22 eV, against a bar of 0.40 and 0.17 for predicting no change", "a barrier's change between two nitrides or other such compounds on Si or Ge": "an error in a change of 0.36 eV, against a bar of 0.40 and 0.26 for predicting no change"}}, "notes": ["every interface is clean and at 0 K; the search lets the outer 3 to 4 Å of each crystal mix, which for a reactive metal can take up most or all of the contact, as that may be only 11 Å thick", "the search is short and can miss the lowest arrangement, and the barriers have no image lowering or band bending", "the k-mesh is shifted to leave out the zone's centre, so states at a band's very edge aren't sampled; a negative barrier means that the Fermi level lies in the band, and its size is rough", "VASP supplied the band edges' small steps from the k-mesh to the true extrema, and the spin–orbit shift"], "caution": "Some of these results are doubtful; see the notes after them.", "electron_barrier_eV": 1.22, "hole_barrier_eV": 0.35, "hse06_band_gap_eV": 1.57, "interface_energy_J_per_m2": -0.35, "interface_energy_with_no_reservoir_J_per_m2": -0.18, "values_are": "means over the cells", "cells_without_a_result": 0, "barrier_standard_error_eV": 0.14, "barrier_standard_error_is": "from the 0.14 eV by which such a contact's cells usually scatter", "chemical_potentials_against_the_elements_eV": {"Al": -0.27, "Sb": -0.27, "Ir": 0.0}, "cells": [{"contact_face": "(100)", "contact_strains_percent": [1.7, 1.7], "area_angstrom2": 38.2, "formula": "Al19Ir35Sb16", "electron_barrier_eV": 1.22, "hole_barrier_eV": 0.35, "interface_energy_J_per_m2": -0.35, "rough_electron_barriers_at_the_semiconductors_upper_and_lower_faces_from_the_field_in_its_middle_eV": [1.15, 1.29], "k_mesh": [4, 4, 1], "largest_force_eV_per_angstrom": 0.06, "relaxation_settled": true, "thickest_mixed_layer_angstrom": 2.4, "contact_atoms": 35, "contact_atoms_over_3.6_angstrom_from_the_semiconductors": 14, "structure_from_the_learned_potential": {"lattice_angstrom": [[4.37, 4.37, 0.0], [-4.37, 4.37, 0.0], [0.63, 2.145, 37.503]], "species": ["Ir", "Ir", "Ir", "Ir", "Ir", "Al", "Al", "Ir", "Ir", "Ir", "Al", "Ir", "Ir", "Sb", "Sb", "Al", "Al", "Sb", "Sb", "Al", "Al", "Sb", "Sb", "Al", "Al", "Sb", "Sb", "Al", "Al", "Sb", "Sb", "Al", "Al", "Sb", "Sb", "Al", "Al", "Sb", "Sb", "Al", "Al", "Sb", "Sb", "Ir", "Ir", "Ir", "Al", "Ir", "Al", "Ir", "Ir", "Ir", "Ir", "Ir", "Ir", "Ir", "Ir", "Ir", "Ir", "Ir", "Ir", "Ir", "Ir", "Ir", "Ir", "Ir", "Ir", "Ir", "Ir", "Ir"], "cartesian_positions_angstrom": [[-0.486, 0.799, -14.394], [0.384, 3.442, -14.342], [-1.388, 6.949, -14.345], [-2.227, 4.322, -14.347], [1.247, 6.054, -14.338], [-1.342, 2.49, -12.679], [0.378, 7.826, -12.627], [2.0, 4.329, -12.455], [1.309, 1.693, -12.439], [-0.448, 5.348, -12.33], [0.227, 3.251, -10.763], [-0.363, 0.531, -10.758], [-2.088, 4.131, -10.452], [-1.526, 6.854, -10.33], [1.632, 5.894, -10.179], [-3.82, 4.392, -8.558], [-0.603, 4.344, -8.444], [0.025, 2.161, -6.957], [-0.02, 6.577, -6.957], [-2.185, 2.185, -5.408], [2.185, 2.185, -5.408], [-2.185, 4.37, -3.863], [2.185, 4.37, -3.863], [0.0, 0.0, -2.318], [0.0, 4.37, -2.318], [0.0, 2.185, -0.772], [0.0, 6.555, -0.772], [2.185, 6.555, 0.772], [2.185, 2.185, 0.772], [-2.185, 4.37, 2.318], [2.185, 4.37, 2.318], [0.0, 0.0, 3.863], [0.0, 4.37, 3.863], [0.0, 2.185, 5.408], [0.0, 6.555, 5.408], [-2.201, 2.19, 6.94], [2.199, 2.172, 6.965], [2.198, 4.38, 8.418], [-2.203, 4.344, 8.553], [0.012, 4.06, 10.113], [-0.022, 0.427, 10.133], [-1.627, 6.922, 11.479], [1.7, 6.007, 11.514], [-2.234, 4.304, 11.658], [0.051, 2.26, 11.719], [0.165, 7.253, 13.56], [-0.6, 4.625, 13.591], [1.892, 3.837, 13.645], [1.007, 1.107, 13.745], [-1.631, 2.117, 13.803], [-1.604, 6.434, 15.461], [3.622, 4.702, 15.498], [0.986, 5.583, 15.549], [0.156, 2.979, 15.568], [-2.479, 3.84, 15.58], [1.023, 1.223, 17.423], [0.13, 7.344, 17.44], [-0.761, 4.729, 17.426], [-1.586, 2.063, 17.446], [1.879, 3.846, 17.444], [3.637, 4.734, 19.353], [-1.58, 6.462, 19.342], [-2.518, 3.836, 19.332], [1.02, 5.56, 19.344], [0.132, 2.973, 19.342], [1.862, 3.852, 21.245], [1.045, 1.198, 21.25], [0.142, 7.324, 21.246], [-0.765, 4.72, 21.242], [-1.581, 2.083, 21.242]]}, "structure_relaxed_in_r2scan": {"lattice_angstrom": [[4.37, 4.37, 0.0], [-4.37, 4.37, 0.0], [0.76, 2.11, 37.574]], "species": ["Ir", "Ir", "Ir", "Ir", "Ir", "Al", "Al", "Ir", "Ir", "Ir", "Al", "Ir", "Ir", "Sb", "Sb", "Al", "Al", "Sb", "Sb", "Al", "Al", "Sb", "Sb", "Al", "Al", "Sb", "Sb", "Al", "Al", "Sb", "Sb", "Al", "Al", "Sb", "Sb", "Al", "Al", "Sb", "Sb", "Al", "Al", "Sb", "Sb", "Ir", "Ir", "Ir", "Al", "Ir", "Al", "Ir", "Ir", "Ir", "Ir", "Ir", "Ir", "Ir", "Ir", "Ir", "Ir", "Ir", "Ir", "Ir", "Ir", "Ir", "Ir", "Ir", "Ir", "Ir", "Ir", "Ir"], "cartesian_positions_angstrom": [[-0.621, 0.888, -14.492], [0.268, 3.513, -14.419], [-1.54, 7.027, -14.438], [-2.373, 4.363, -14.436], [1.114, 6.135, -14.44], [-1.468, 2.563, -12.681], [0.204, 7.847, -12.78], [1.895, 4.472, -12.512], [1.173, 1.745, -12.523], [-0.658, 5.281, -12.565], [0.273, 3.428, -10.877], [-0.288, 0.447, -10.803], [-2.022, 4.081, -10.366], [-1.496, 6.776, -10.464], [1.83, 5.826, -10.093], [-3.823, 4.317, -8.56], [-0.488, 4.33, -8.437], [0.029, 2.122, -6.964], [-0.014, 6.551, -6.943], [-2.185, 2.185, -5.408], [2.185, 2.185, -5.408], [-2.185, 4.37, -3.863], [2.185, 4.37, -3.863], [0.0, 0.0, -2.318], [0.0, 4.37, -2.318], [0.0, 2.185, -0.772], [0.0, 6.555, -0.772], [2.185, 6.555, 0.772], [2.185, 2.185, 0.772], [-2.185, 4.37, 2.318], [2.185, 4.37, 2.318], [0.0, 0.0, 3.863], [0.0, 4.37, 3.863], [0.0, 2.185, 5.408], [0.0, 6.555, 5.408], [-2.204, 2.192, 6.935], [2.204, 2.153, 6.958], [2.254, 4.37, 8.39], [-2.188, 4.333, 8.576], [0.07, 4.01, 10.029], [-0.037, 0.41, 10.171], [-1.61, 6.891, 11.496], [1.715, 5.963, 11.53], [-2.26, 4.272, 11.758], [0.05, 2.295, 11.711], [0.164, 7.29, 13.586], [-0.605, 4.683, 13.631], [1.907, 3.892, 13.642], [0.996, 1.168, 13.75], [-1.641, 2.179, 13.814], [-1.614, 6.459, 15.486], [3.63, 4.728, 15.488], [0.999, 5.618, 15.53], [0.153, 3.014, 15.588], [-2.5, 3.891, 15.582], [1.022, 1.255, 17.44], [0.126, 7.377, 17.455], [-0.756, 4.758, 17.437], [-1.595, 2.101, 17.437], [1.865, 3.888, 17.44], [3.623, 4.758, 19.338], [-1.591, 6.486, 19.329], [-2.513, 3.888, 19.326], [1.016, 5.602, 19.33], [0.119, 3.008, 19.338], [1.864, 3.883, 21.226], [1.028, 1.226, 21.235], [0.134, 7.355, 21.211], [-0.769, 4.755, 21.222], [-1.594, 2.102, 21.232]]}}], "notes_on_the_results": {"notes": ["in its cell the two crystals have mixed, so the interface isn't abrupt: the barrier there is that of the mixed layer found, and not of the contact's own crystal and face, and the interface energy includes the heat of that reaction, as far as this thin cell and short search let it go", "the search could add or remove atoms at the chemical potentials given, as if from a reservoir, and the interface energy includes what that gained; had the two crystals been their only source, with pure elements left over, the same cells would give −0.18 J/m², or less if those elements reacted in turn"]}, "run_times": ["structure search with the learned potential PET-MAD, 3 runs (70 to 178 atoms): 480 to 1,229 s each on 16 vCPUs (AMD EPYC, Intel Xeon).", "r²SCAN relaxation in our DFT code (70 atoms): 85 s on 16 vCPUs (AMD EPYC).", "r²SCAN single point in our DFT code (70 atoms): 192 s on 16 vCPUs (Intel Xeon)."]}